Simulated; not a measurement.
{"formula": "MgCo4(P2O7)4", "space_group": "P1", "property": "effective masses", "method": {"name": "r²SCAN+U without spin–orbit coupling or phonons, as the bare bands' conductivity masses, averaged over each edge's carriers at 300 K", "program": "The DFT code and BoltzTraP2 26.3.1"}, "notes": ["A carrier's mass is the harmonic mean over directions.", "The distance to the next band is the least at one k-point, among the states within 0.1 eV of the edge.", "A density-of-states mass is that of one band with both spins which would hold as many carriers.", "The moments are held in their order, which a real crystal may have lost at 300 K. Another order, even of nearly the same energy, can halve or double a heavy mass.", "Values are capped at 50 mₑ. A heavier mass is only rough, and the interpolation's noise can make it far too light.", "These masses can depend strongly on the U, and with the same U two codes differed by a quarter in one of our tests. Real carriers in such a crystal may hop as small polarons, which are left out.", "Coordinates of k are in the reciprocal axes of the conventional cell.", "The remaining notes are on the crystal's structure and ground state.", "In our tests on oxides, the gap in r²SCAN with a U missed measured ones by 0.5 eV on average, and was about as often too wide as too narrow.", "r²SCAN+U can choose the wrong magnetic order, or give one to a crystal that really has none."], "caution": "Some of these results are doubtful; see the notes after them.", "structure": {"cell": {"a": 6.928, "b": 8.085, "c": 9.393, "alpha": 90.77, "beta": 108.44, "gamma": 89.66}, "sites": [["Mg", "1a", 0.0034, -0.0018, 0.0037], ["Co", "1a", 0.1933, 0.1665, 0.4154], ["Co", "1a", 0.2214, 0.2364, 0.9035], ["Co", "1a", 0.6151, 0.665, 0.9284], ["Co", "1a", 0.6454, 0.7156, 0.4332], ["P", "1a", 0.3738, 0.8511, 0.6379], ["P", "1a", 0.4005, 0.5119, 0.138], ["P", "1a", 0.444, 0.0151, 0.2206], ["P", "1a", 0.4528, 0.3552, 0.7027], ["P", "1a", 0.84, 0.9046, 0.2172], ["P", "1a", 0.8496, 0.478, 0.7217], ["P", "1a", 0.9807, 0.9798, 0.6329], ["P", "1a", 0.9959, 0.3942, 0.1263], ["O", "1a", 0.014, 0.2514, 0.0214], ["O", "1a", 0.0111, 0.112, 0.5281], ["O", "1a", 0.0253, 0.0474, 0.7952], ["O", "1a", 0.0173, 0.3369, 0.2819], ["O", "1a", 0.0377, 0.0003, 0.2491], ["O", "1a", 0.0563, 0.3964, 0.769], ["O", "1a", 0.1473, 0.8357, 0.6425], ["O", "1a", 0.1637, 0.5291, 0.1267], ["O", "1a", 0.3047, 0.016, 0.0576], ["O", "1a", 0.3258, 0.349, 0.5397], ["O", "1a", 0.3937, 0.157, 0.3117], ["O", "1a", 0.388, 0.0135, 0.56], ["O", "1a", 0.4131, 0.3453, 0.0614], ["O", "1a", 0.4093, 0.2102, 0.7913], ["O", "1a", 0.4099, 0.7183, 0.5324], ["O", "1a", 0.436, 0.5223, 0.7724], ["O", "1a", 0.4382, 0.6536, 0.0423], ["O", "1a", 0.4442, 0.8482, 0.2921], ["O", "1a", 0.5155, 0.8484, 0.7965], ["O", "1a", 0.5296, 0.521, 0.2982], ["O", "1a", 0.6708, 0.0424, 0.2166], ["O", "1a", 0.6899, 0.3345, 0.7142], ["O", "1a", 0.7773, 0.8963, 0.5811], ["O", "1a", 0.7933, 0.4827, 0.0624], ["O", "1a", 0.8026, 0.5569, 0.5698], ["O", "1a", 0.8028, 0.8477, 0.0527], ["O", "1a", 0.8322, 0.6109, 0.8367], ["O", "1a", 0.8347, 0.7678, 0.3215]], "relaxed_in": "r²SCAN+U (U = 2.3 eV on Co)", "starting_structure": "a calculated one from the Materials Project"}, "values": {"electron_mass_mₑ": "over 50", "electron_masses_by_direction_mₑ": {"at 3° from c": 28, "at 9° from the normal to the bc plane": "over 50", "at 8° from the normal to the ac plane": "over 50"}, "electron_density_of_states_mass_mₑ": 11, "effective_density_of_conduction_states_at_300_K_per_cm3": 8.6e+20, "conduction_bottom_at": "zone-boundary point k = (0.5, 0.5, 0)", "distance_to_the_next_conduction_band_of_its_spin_eV": 1.26, "distance_to_the_conduction_bottom_of_the_other_spin_eV": 0.18, "hole_mass_mₑ": 6.0, "hole_masses_by_direction_mₑ": {"at 13° from the normal to the ab plane": 2.9, "at 13° from b": 8.3, "at 14° from a": 29}, "hole_density_of_states_mass_mₑ": 3.8, "effective_density_of_valence_states_at_300_K_per_cm3": 1.9e+20, "valence_top_at": "zone-boundary point k = (0.5, 0.5, −0.5)", "distance_to_the_next_valence_band_of_its_spin_eV": 0.06, "distance_to_the_valence_top_of_the_other_spin_eV": 0.07}, "ground_state": {"method": "r²SCAN+U", "program": "dft", "energy_above_hull_meV_per_atom": 113, "magnetic_order": "ferrimagnetic", "kind_of_order_is_decided_in_this_method": false}, "notes_on_the_results": {"notes": ["Electrons, whose edge lies at the zone-boundary point k = (0.5, 0.5, 0): 28.0 mₑ at 3° from c, 140 at 9° from the normal to the bc plane and 250 at 8° from the normal to the ac plane, with a harmonic mean of 64. Their density-of-states mass, that of one band with both spins which would hold as many carriers as all their valleys do, is 10.6 mₑ. At the edge's own wavevector, the next band of its spin lies 1.31 eV higher. Among the states within 0.1 eV of the edge, that vertical distance falls to about 1.26 eV. The other spin's edge lies about 0.18 eV higher.", "The gap of these bands, 0.23 eV, is well under HSE06's, 0.96, but HSE06 can overstate the gaps of such compounds, so either may be the nearer.", "The real crystal may be a metal, without these band edges."], "on_the_method": {"known_error": "We have no test on magnets or on bands as narrow as its electrons' and holes', whose masses depend strongly on the functional and the U, and whose real carriers often hop as small polarons."}}, "run_times": {"this_property": ["r²SCAN+U single point with band energies, 5 runs (41 atoms, 90 k-points, spin-polarised): from 2.7 min (bands at 61 k-points) to 13 min (bands at 297 k-points) on 16 vCPUs (Intel Xeon), summing to 38 min.", "BoltzTraP2, band interpolation and Boltzmann transport (41 atoms, 14 bands, 492 irreducible k-points): 12 s on 4 vCPUs (AMD EPYC).", "Together these used 10 vCPU-hours."]}}